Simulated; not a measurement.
{"formula": "TaCoNiZn", "space_group": "F-43m", "property": "relaxed structure and formation energy", "method": {"name": "r²SCAN", "program": "dft", "known_error": "On magnetic metals in our tests, it missed measured formation enthalpies by 0.08 eV per atom and volumes by 2% on average. Its competing phases and elements may have used any of our builds. Put on one zero, their energies agreed within 0.13 meV per atom in nine of ten, but about one magnetic run in fifty ended in another state."}, "notes": ["A learned potential took the relaxation's first steps, and DFT finished it. No distortion of lower symmetry was looked for, except any that an order of spins or orbitals brings, so the crystal may be unstable against one.", "The values with spin–orbit coupling rest on a further run, with no atom moved and the spins started along c. All the others leave it out.", "The hull is built from a list of measured and predicted phases of these elements, in the same method. Most of those were relaxed by a learned potential and then loosely by DFT, which in a few left the potential's cell as it was.", "In our tests the cohesive energies of 22 transition metals missed by 0.4 eV per atom on average, and a compound carries its elements' errors in proportion.", "The states at the Fermi level are averaged over about 0.1 eV.", "Our list of phases has no other structure of this formula, so none was compared.", "r²SCAN puts the magnetic metals Cr, Fe and Co too low in energy beside many of their compounds, so one that has been made can seem unstable, most of all where that element is among its competing phases. In our tests, the formation energies of CoSb, Co₂P, Zr₂Co, HfCo₂, FeGe, FeSi and Cr₃Si lay about 0.1 to 0.2 eV per atom above measured ones, but those of Pt's alloys with Cr or Fe (CrPt₃, FePt, FePt₃ and Fe₃Pt) lay about as far below.", "r²SCAN can give a metal moments that are too large, or that the real one lacks, and can choose the wrong order."], "caution": "Some of these results are doubtful; see the notes after them.", "values": {"formation_energy_eV_per_atom": -0.237, "energy_above_hull_meV_per_atom": 11, "cohesive_energy_eV_per_atom": 4.94, "band_gap_eV": 0.0, "states_at_fermi_level_per_eV_per_atom": 0.2, "unenhanced_sommerfeld_coefficient_mJ_per_K2_per_mol_of_atoms": 0.48, "density_g_per_cm3": 11.68, "volume_Å3_per_atom": 12.94, "magnetic_order": "ferromagnetic", "kind_of_order_is_decided_in_this_method": true, "net_moment_μB_per_formula_unit": 1.99, "formation_energy_with_spin_orbit_eV_per_atom": -0.237, "band_gap_with_spin_orbit_eV": 0.0, "states_at_fermi_level_with_spin_orbit_per_eV_per_atom": 0.22, "dimensions_of_bonding": 3, "is_polar": false, "nearest_neighbours_Å": {"Co–Zn": 2.56, "Ta–Ni": 2.56}, "neighbours": {"Ta": "4 Ni at 2.56 Å, 4 Co at 2.56 Å and 6 Zn at 2.96 Å", "Co": "4 Zn at 2.56 Å, 4 Ta at 2.56 Å and 6 Ni at 2.96 Å", "Ni": "4 Ta at 2.56 Å, 4 Zn at 2.56 Å and 6 Co at 2.96 Å", "Zn": "4 Co at 2.56 Å, 4 Ni at 2.56 Å and 6 Ta at 2.96 Å"}, "lowest_mixture_of_other_formulas": [{"formula": "TaCo2Zn", "space_group": "Fm-3m", "share_of_atoms": 0.5, "formation_energy_eV_per_atom": -0.216, "structure_is_from": "the Materials Project"}, {"formula": "TaNi3", "space_group": "I4/mmm", "share_of_atoms": 0.25, "formation_energy_eV_per_atom": -0.341, "structure_is_from": "the Materials Project"}, {"formula": "TaZn2", "space_group": "P6_3/mmc", "share_of_atoms": 0.15, "formation_energy_eV_per_atom": -0.16, "structure_is_from": "the Materials Project"}, {"formula": "TaNi5Zn2", "space_group": "I4/mmm", "share_of_atoms": 0.1, "formation_energy_eV_per_atom": -0.304, "structure_is_from": "Alexandria"}], "energy_above_that_mixture_meV_per_atom": 11}, "structure": {"cell": {"a": 5.916}, "sites": [["Ta", "4a", 0, 0, 0], ["Co", "4c", 0.25, 0.25, 0.25], ["Ni", "4d", 0.75, 0.75, 0.75], ["Zn", "4b", 0.5, 0.5, 0.5]], "relaxed_in": "r²SCAN", "before_relaxation": {"source": "a calculated one from the Alexandria database", "space_group": "I-4m2", "cell": {"a": 3.867, "c": 6.981}, "sites": [["Ta", "2a", 0, 0, 0], ["Co", "2c", 0, 0.5, 0.25], ["Ni", "2d", 0, 0.5, 0.75], ["Zn", "2b", 0, 0, 0.5]]}}, "notes_on_the_results": {"notes": ["The crystal's relaxation moved far from the starting structure.", "The crystal's relaxation began in space group I-4m2 with 4 atoms in the primitive cell, and ended within 0.03 Å of the higher symmetry of space group F-43m.", "The formation energy is relative to bcc Ta, ferromagnetic fcc Co (lower in r²SCAN than its usual form), ferromagnetic fcc Ni and hcp Zn.", "Its electrons could fill whole bands, but these overlap the next by at least 1.35 eV."]}, "run_times": {"relaxation_and_ground_state": ["The learned potential PET-OMat, first guess at the structure, which DFT may not use (4 atoms): 10 s on 4 vCPUs (AMD EPYC).", "r²SCAN single point, 14 runs: from 6 s (4 atoms, 1,024 k-points, light settings) to 26 s (8 atoms, 432 k-points, spin-polarised, light settings) on 4 vCPUs (AMD EPYC), summing to 3.5 min.", "r²SCAN single point (8 atoms, 2,048 k-points, spin-polarised): 22 s on 16 vCPUs (AMD EPYC).", "r²SCAN relaxation, 4 runs (4 atoms): from 14 s (9×9×9 k-mesh, 7 steps) to 34 s (800 k-points, spin-polarised, 7 steps) on 4 vCPUs (AMD EPYC), summing to 98 s.", "r²SCAN relaxation, 2 runs (spin-polarised): 12 s (8 atoms, 384 k-points, 5 steps) and 14 s (4 atoms, 16×16×16 k-mesh, 3 steps) on 16 vCPUs (AMD EPYC).", "r²SCAN single point with band energies, 2 runs (4 atoms, 16×16×16 k-mesh, spin-polarised): 18 s (bands at 5 k-points) and 31 s (bands at 145 k-points) on 4 vCPUs (AMD EPYC).", "r²SCAN single point with density of states (4 atoms, 14×14×14 k-mesh, spin-polarised): 18 s on 4 vCPUs (AMD EPYC).", "r²SCAN+SOC single point with density of states (4 atoms, 14×14×14 k-mesh): 31 s on 16 vCPUs (AMD EPYC).", "Together these used 47 vCPU-minutes."]}}